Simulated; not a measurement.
{"formula": "Ho3Os4Ge13", "space_group": "Pm-3n", "property": "orbital make-up of the electronic states", "method": {"name": "r²SCAN, with Löwdin's projections of the states", "program": "our DFT code", "known_error": "In our tests on 61 crystals, our DFT code and VASP agreed within 0.05 eV on a centre and 1 point on a share nine times in ten, but another choice of orbitals often changes a share by 10 to 60% of itself, and typically moves a centre by 0.1 eV, or by 0.3 for an early metal's d and 0.7 for a metal's p."}, "notes": ["Our DFT code projects the states on free atoms' orbitals, made orthogonal by Löwdin's method, and our own script averages over energy, so counts and shares are approximate.", "A shell's centre is the mean energy of the middle 80% of its filled states, over all its element's atoms, and its marks are the means around their 10% and 90% points. Its count includes its share of the bonds, so a formally empty shell has one too.", "Energies are from the Fermi level, and states are counted down to −12 eV, or −17 for Ho 5d, Ge 4s and Ge 4p. A shell may have gaps between its marks, so its centre is a mean and needn't be a level. Weight in a distant band can pull a mark far out, and the centre too.", "Densities of states are of both spins, and are converged to about 5%, except beside narrow peaks and in dips. Those at the Fermi level are averaged over about 0.1 eV, so beside a steep edge they take in its tail.", "The rest of the states lies in shells that aren't named, such as most elements' outer s, or in no orbital, as between the atoms. Most metals' empty p shells aren't projected on, so their neighbours' counts and shares take in part of that weight.", "The d shell of Ho is wide enough to take in part of the neighbours' states, so its weight in the filled states and at the Fermi level can be too high.", "These states are calculated without spin–orbit coupling, which would split Os 5d.", "The remaining notes are on the crystal's structure and ground state.", "Ho is calculated as trivalent, with its 4f electrons held in the core, so their moment and levels are left out. Its PAW file is pslibrary's, regenerated with an added f projector that was set by agreement with VASP.", "The ground state's values with spin–orbit coupling are our DFT code's without it, plus the changes that VASP finds in r²SCAN, since our DFT code can't add it with our PAW files that hold 4f electrons in the core."], "structure": {"cell": {"a": 9.004}, "sites": [["Ho", "6c", 0.25, 0, 0.5], ["Os", "8e", 0.25, 0.25, 0.25], ["Ge", "2a", 0, 0, 0], ["Ge", "24k", 0, 0.1438, 0.296]], "relaxed_in": "r²SCAN", "starting_structure": "a calculated one from the Materials Project"}, "values": {"filled_shells": {"Ho 5d": {"electrons_per_atom": 2.1, "centre_eV": -3.21, "lower_mark_eV": -8.9, "upper_mark_eV": -0.8}, "Os 5d": {"electrons_per_atom": 7.2, "centre_eV": -2.83, "lower_mark_eV": -5.7, "upper_mark_eV": -0.9}, "Ge 4s": {"electrons_per_atom": 1.4, "centre_eV": -8.54, "lower_mark_eV": -11.4, "upper_mark_eV": -3.4}, "Ge 4p": {"electrons_per_atom": 2.6, "centre_eV": -3.54, "lower_mark_eV": -8.4, "upper_mark_eV": -0.8}}, "states_at_the_fermi_level_per_eV_per_atom": 0.33, "mean_states_per_eV_per_atom_in_ranges_from_the_fermi_level": {"−1.5 to 0 eV": 0.58, "−0.3 to 0 eV": 0.3, "0 to 0.3 eV": 0.34, "0 to 1.5 eV": 0.28}, "shares_at_the_fermi_level_percent": {"Ge 4p": 50, "Os 5d": 27, "Ho 5d": 13, "Ge 4s": 6, "the rest": 4}, "states_at_the_fermi_level_per_eV_per_atom_of_its_element": {"Ho 5d": 0.28, "Os 5d": 0.45, "Ge 4s": 0.028, "Ge 4p": 0.25}}, "ground_state": {"method": "r²SCAN", "program": "our DFT code", "energy_above_hull_meV_per_atom": 31, "magnetic_order_without_4f_moments": "none"}, "notes_on_the_results": {"notes": ["Within 1.5 eV of the Fermi level the density of states, per eV and atom and averaged over about 0.1 eV, is highest (0.82) at −0.80 eV. Within 1.5 eV of the Fermi level it is lowest (0.19) at +1.20 eV."]}, "run_times": {"this_property": ["Our DFT code, r²SCAN single point with density of states (40 atoms, 4×4×4 k-mesh, 8×8×8 k-mesh for the density of states): 2.0 min on 16 vCPUs (Intel Xeon)."]}}